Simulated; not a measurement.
{"formula": "CsAgTcBr6", "space_group": "P312", "property": "magnetic ground state among collinear orders", "method": {"name": "r²SCAN+rVV10", "program": "dft", "known_error": "On insulators without a U in our tests, it told rightly whether a magnet has a net moment or is an antiferromagnet in 124 of 135, missed measured ordered moments by 0.4 μB on average, and gave an order to 9 of 22 that really have none. Its competing phases and elements may have used any of our builds. Put on one zero, their energies agreed within 0.13 meV per atom in nine of ten, but about one magnetic run in fifty ended in another state."}, "notes": ["The moments are spins alone, and a site's is that within a sphere whose radius is about 0.4 of its atom's shortest bond. That holds only a third to three quarters of a 4d or 5d ion's spin.", "Without a U, the gap in r²SCAN+rVV10 of a compound with moments on an open d shell can be several times too narrow.", "The nearest spins form triangles, whose three spins can't all be opposed. So a non-collinear order, which this search leaves out, may be lower."], "caution": "Some of these results are doubtful; see the notes after them.", "structure": {"cell": {"a": 7, "c": 7.876}, "sites": [["Cs", "1a", 0, 0, 0], ["Ag", "1d", "1/3", "2/3", 0.5], ["Tc", "1f", "2/3", "1/3", 0.5], ["Br", "6l", 0.3805, 0.0344, 0.6861]], "relaxed_in": "r²SCAN+rVV10", "starting_structure": "a calculated one from the Alexandria database"}, "values": {"magnetic_order": "antiferromagnetic", "kind_of_order_is_decided_in_this_method": true, "net_moment_μB_per_formula_unit": 0.0, "site_moments_μB": {"Tc": [2.17, -2.17], "Br": [0.03, -0.03]}, "list_of_orders": [{"order": "the ground state's order (spins opposed in 2/3 of the Tc–Tc pairs at 7.00 Å and all at 7.88 Å)", "energy_meV_per_magnetic_atom": -6.9}, {"order": "spins opposed in 2/3 of the Tc–Tc pairs at 7.00 Å and none at 7.88 Å", "energy_meV_per_magnetic_atom": -6.8}, {"order": "spins opposed in none of the Tc–Tc pairs at 7.00 Å and all at 7.88 Å", "energy_meV_per_magnetic_atom": -0.6}, {"order": "parallel spins", "energy_meV_per_magnetic_atom": 0}]}, "ground_state": {"method": "r²SCAN+rVV10", "program": "dft", "energy_above_hull_meV_per_atom": 90}, "notes_on_the_results": {"notes": ["By their coarse meshes of k-points, the list's energies can be several meV off.", "Spins are opposed in 2/3 of the Tc–Tc pairs at 7.00 Å and in all at 7.88 Å. The spins form alternating (101) layers, 4.8 Å apart. With its spins parallel, the net moment is 3.00 μB per formula unit, which counts the spin outside the spheres too.", "This is the lowest state found from five collinear starts. The list's distances and energies, per Tc, are from rougher runs with fewer k-points, on the structure relaxed from parallel spins. With the two compared states relaxed and with the full k-points, this state lies 6.8 meV per Tc below parallel spins. The list leaves out the state without moments, which lies at +1442."]}}